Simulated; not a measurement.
{"formula": "BaCaTi2N4", "space_group": "P4mm", "property": "Raman spectrum", "method": {"name": "harmonic modes at Γ, from force constants, Born charges and Raman tensors by perturbation theory in r²SCAN, with Placzek's formula for a powder's areas at 532 nm and 300 K, off resonance", "program": "The DFT code, with our own scripts for the modes, their symmetries and their areas", "known_error": "In our tests on 40 insulators, half of 110 measured Raman lines were met within 1.4%, and nine in ten within 7%; the line of largest area was the one that is measured strongest in 8 of 10 crystals (whose spectra we took from memory), and no efficiency was set against a measured one."}, "notes": ["Strongest means of largest area. Widths aren't calculated, and a narrow line may stand taller.", "Only a few kinds of bond are examined in naming a mode's motion, so it may also stretch others.", "Stability away from Γ wasn't calculated."], "caution": "Some of these results are doubtful; see the notes after them.", "values": {"lines_allowed_by_symmetry": 14, "strongest_line_cm-1": 816, "strongest_line_percent_of_area": 21, "strongest_line_efficiency_1e-9_per_cm_per_sr": 1200, "total_efficiency_1e-9_per_cm_per_sr": 5900, "lines": [{"frequency_cm-1": 65, "symmetry": "E", "area_percent_of_strongest": "<1", "kinetic_energy_and_motion": "Ca 58%, N 29%"}, {"frequency_cm-1": 116, "symmetry": "E", "area_percent_of_strongest": 16, "kinetic_energy_and_motion": "Ba 52%, Ca 23%, Ti 16%"}, {"frequency_cm-1": 134, "symmetry": "A1", "area_percent_of_strongest": 4, "kinetic_energy_and_motion": "Ca 36%, N 28%, Ti 21%"}, {"frequency_cm-1": 169, "symmetry": "A1", "area_percent_of_strongest": 37, "kinetic_energy_and_motion": "Ca 49%, Ba 43%"}, {"frequency_cm-1": 204, "symmetry": "E", "area_percent_of_strongest": 2, "kinetic_energy_and_motion": "N 65%, Ti 28%"}, {"frequency_cm-1": 300, "symmetry": "E", "area_percent_of_strongest": 22, "kinetic_energy_and_motion": "N 57%, Ti 41%"}, {"frequency_cm-1": 311, "symmetry": "A1", "area_percent_of_strongest": 70, "kinetic_energy_and_motion": "Ti 78%, N 21%"}, {"frequency_cm-1": 314, "symmetry": "B1", "area_percent_of_strongest": 82, "kinetic_energy_and_motion": "N 100%"}, {"frequency_cm-1": 365, "symmetry": "E", "area_percent_of_strongest": 68, "kinetic_energy_and_motion": "N 57%, Ti 42%"}, {"frequency_cm-1": 411, "symmetry": "E", "area_percent_of_strongest": 2, "kinetic_energy_and_motion": "N 67%, Ti 33%; stretches Ti–N"}, {"frequency_cm-1": 542, "symmetry": "A1", "area_percent_of_strongest": 6, "kinetic_energy_and_motion": "N 76%, Ti 23%"}, {"frequency_cm-1": 634, "symmetry": "E", "area_percent_of_strongest": 78, "kinetic_energy_and_motion": "N 99%; stretches Ti–N"}, {"frequency_cm-1": 689, "symmetry": "A1", "area_percent_of_strongest": 1, "kinetic_energy_and_motion": "N 75%, Ti 24%; stretches Ti–N"}, {"frequency_cm-1": 816, "symmetry": "A1", "area_percent_of_strongest": 100, "kinetic_energy_and_motion": "N 80%, Ti 20%; stretches Ti–N"}], "optical_modes_by_where_symmetry_allows_them": {"Raman": "B1", "Raman and infrared": "6A1 + 7E"}, "mean_electronic_permittivity": 7.64}, "structure": {"cell": {"a": 3.898, "c": 7.773}, "sites": [["Ba", "1a", 0, 0, 0], ["Ca", "1b", 0.5, 0.5, 0.3236], ["Ti", "1a", 0, 0, 0.5742], ["Ti", "1b", 0.5, 0.5, 0.744], ["N", "1a", 0, 0, 0.3398], ["N", "1b", 0.5, 0.5, 0.979], ["N", "2c", 0.5, 0, 0.6577]], "relaxed_in": "r²SCAN", "starting_structure": "a calculated one from the Open Quantum Materials Database"}, "ground_state": {"method": "r²SCAN", "program": "dft", "energy_above_hull_meV_per_atom": 49, "magnetic_order": "none"}, "notes_on_the_results": {"notes": ["The line at 314 cm⁻¹ is 82% as strong as the strongest, so a small error could make them change places.", "In the vibration at 816 cm⁻¹, with the largest move of an atom taken as 0.1 Å, the first-order changes of length include −0.01 to +0.13 Å for Ti–N (1.82 to 2.06 Å long, and changing most at 1.82), −0.10 to 0.00 Å for Ba–N (2.64 to 2.76 Å long, and changing most at 2.64) and −0.06 to 0.00 Å for Ca–N (2.68 to 2.76 Å long, and changing most at 2.68).", "For the three strongest lines, the sites with at least 15% of the kinetic energy are: N1 (55%) and N2 (24%) in the A1 line at 816 cm⁻¹; N3 (100%) in the B1 line at 314 cm⁻¹; N3 (99%) in the E line at 634 cm⁻¹. An element's sites are numbered in the structure's order.", "With a least direct gap of only 1.17 eV in r²SCAN, the Raman strengths are rough, and in our test a gap of 1.2 eV gave ZnO the wrong strongest line. They grow fast as a gap narrows, so any error in the gap shows in them, and a laser of 2.33 eV that is near the real gap, or above it, gives other strengths, by resonance.", "Polar modes are given at their transverse frequencies, with only the Raman area that is scattered within about 15 cm⁻¹ of those. Their longitudinal and oblique waves scatter at other frequencies, up to 862 cm⁻¹, and are left out of the lines, the total and the shares.", "The remaining notes are on the crystal's structure and ground state.", "In a separate calculation of its elastic constants at 0 K, a strain lowered the structure's energy, so it came out mechanically unstable. These values are for it undistorted.", "At its size, the gap in r²SCAN is typically 20 to 40% too narrow, by our tests, and can be under half the real one."]}, "run_times": {"this_property": ["r²SCAN DFPT Γ-point phonons, permittivity and Born charges with their ground state (8 atoms, 192 k-points, further k-points of its own for the field's response): 41 s on 16 vCPUs (Intel Xeon).", "r²SCAN DFPT Γ-point phonons with their ground state (8 atoms, 810 k-points): 81 s on 16 vCPUs (Intel Xeon).", "r²SCAN DFPT Raman tensors and χ⁽²⁾ with their ground state (8 atoms, 108 k-points, 726-point k-mesh for the density and further k-points of its own for the field's response): 2.2 min on 16 vCPUs (Intel Xeon).", "Together these used 68 vCPU-minutes."]}}